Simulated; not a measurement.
{"formula": "YGa2Al", "space_group": "P4/mmm", "property": "Bader charges", "method": {"name": "r²SCAN, with Bader's analysis of the density", "program": "our DFT code", "known_error": "In our tests on over 100 crystals, our DFT code's and VASP's mean charges of an element differed by 0.01 e in the median, and by about 0.3 e at most, in perchlorates, where our DFT code's match a calculation with all the electrons."}, "notes": ["A Bader charge is not an oxidation state: in a salt it's usually smaller, and in an alloy it also counts how the atoms share the space.", "Our own script averages the atoms' charges, and gives any maximum of the density on a bond between two like atoms of a non-metal or metalloid to those atoms.", "Electrons between the atoms, as in an electride, count as an atom's unless the density has a maximum there."], "values": {"mean_charges_e": {"Y": 1.41, "Ga": -0.72, "Al": 0.04}, "mean_basin_volumes_Å3": {"Y": 15.3, "Ga": 21.4, "Al": 18.1}}, "structure": {"cell": {"a": 4.276, "c": 4.171}, "sites": [["Y", "1a", 0, 0, 0], ["Ga", "2e", 0, 0.5, 0.5], ["Al", "1c", 0.5, 0.5, 0]], "relaxed_in": "r²SCAN", "starting_structure": "a calculated one from the Alexandria database"}, "ground_state": {"method": "r²SCAN", "program": "our DFT code", "energy_above_hull_meV_per_atom": 84, "magnetic_order": "none"}, "run_times": {"this_property": ["Our DFT code, r²SCAN single point with Bader charges (4 atoms, 2,662 k-points): 15 s on 4 vCPUs (AMD EPYC)."]}}